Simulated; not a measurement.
{"formula": "Zr7O11N2", "space_group": "P1", "property": "Pockels effect", "method": {"name": "r²SCAN perturbation theory for χ⁽²⁾, the Raman tensors, the Born charges and the vibrations at Γ, in a clamped cell at 0 K and at low optical frequency", "program": "The DFT code, with our own scripts for combining those by Veithen, Gonze and Ghosez's formula", "known_error": "In our tests on ten bulk crystals with gaps over 1.5 eV in r²SCAN, a main entry was typically 16% from the measured one and 0.6 to 1.3 times it, but three or four times off against films of AlN and GaN, and other entries were rougher."}, "notes": ["r is in Voigt's notation, with x along a and y in the plane of a and b. Symmetry gives the entries that aren't listed, and all change sign in the inverted crystal.", "Each largest value is over all polarisations of the light and directions of the field. The field's sense, which isn't given, is the one that makes r positive, and its parts' signs follow that.", "A field E changes the refractive index n by −n³rE/2.", "The electrons' and the ions' parts are given for the six largest entries only.", "The remaining notes are on the crystal's structure and ground state.", "The gap in r²SCAN is typically 20 to 30% too narrow, by our tests."], "values": {"largest_r_pm_per_V": 2.65, "largest_n3r_pm_per_V": 34.7, "largest_n3r_over_the_permittivity_along_the_field_pm_per_V": 1.04, "of_the_largest_r": {"light_polarised": "at θ = 77° from z and φ = 146° from x", "field": "at θ = 34° from z and φ = −172° from x", "electrons_part_pm_per_V": 0.24, "ions_part_pm_per_V": 2.41, "clamped_permittivity_along_the_field": 33.5, "vibrations_that_give_most": [{"frequency_cm-1": 106, "part_pm_per_V": 0.68, "kinetic_energy": "75% on Zr and 24% on O"}]}, "r_pm_per_V": {"r33": -1.9, "r23": 1.66, "r13": 1.66, "r51": 1.24, "r11": -0.94, "r42": 0.66, "r12": -0.64, "r52": -0.64, "r63": -0.6, "r21": -0.38, "r53": -0.38, "r41": -0.34, "r31": -0.26, "r43": 0.22, "r61": 0.22, "r62": 0.16, "r22": -0.14, "r32": -0.01}, "electrons_parts_pm_per_V": {"r33": -0.56, "r23": 0.15, "r13": 0.19, "r51": 0.19, "r11": 0.08, "r42": 0.15}, "ions_parts_pm_per_V": {"r33": -1.34, "r23": 1.51, "r13": 1.47, "r51": 1.05, "r11": -1.02, "r42": 0.5}, "refractive_indices_for_light_polarised": {"at θ = 64° from z and φ = −66° from x": 2.344, "at θ = 46° from z and φ = 52° from x": 2.35, "at θ = 55° from z and φ = −175° from x": 2.367}}, "structure": {"cell": {"a": 8.08, "b": 8.09, "c": 8.12, "alpha": 72.8, "beta": 72.28, "gamma": 72.46}, "sites": [["Zr", "1a", 0, 0, 0], ["Zr", "1a", 0.0128, 0.8403, 0.6352], ["Zr", "1a", 0.0834, 0.5769, 0.284], ["Zr", "1a", 0.1568, 0.3866, 0.9206], ["Zr", "1a", 0.2127, 0.1876, 0.5854], ["Zr", "1a", 0.3302, 0.9456, 0.2369], ["Zr", "1a", 0.3958, 0.6948, 0.8932], ["Zr", "1a", 0.4401, 0.5077, 0.5375], ["Zr", "1a", 0.5212, 0.317, 0.1823], ["Zr", "1a", 0.6052, 0.1012, 0.7932], ["Zr", "1a", 0.6917, 0.8857, 0.4111], ["Zr", "1a", 0.7474, 0.702, 0.0441], ["Zr", "1a", 0.8064, 0.491, 0.7146], ["Zr", "1a", 0.893, 0.2254, 0.3389], ["O", "1a", 0.1144, 0.0537, 0.4419], ["O", "1a", 0.1201, 0.144, 0.1164], ["O", "1a", 0.2007, 0.9408, 0.7674], ["O", "1a", 0.2087, 0.8007, 0.1162], ["O", "1a", 0.2517, 0.7353, 0.4468], ["O", "1a", 0.2734, 0.5959, 0.7648], ["O", "1a", 0.2855, 0.4717, 0.0779], ["O", "1a", 0.308, 0.4175, 0.392], ["O", "1a", 0.442, 0.0655, 0.4048], ["O", "1a", 0.4829, 0.1453, 0.0586], ["O", "1a", 0.5147, 0.871, 0.9381], ["O", "1a", 0.5668, 0.7644, 0.2734], ["O", "1a", 0.5793, 0.7004, 0.6296], ["O", "1a", 0.6401, 0.3881, 0.3508], ["O", "1a", 0.6489, 0.351, 0.6932], ["O", "1a", 0.7791, 0.1266, 0.1886], ["O", "1a", 0.8849, 0.7921, 0.1945], ["O", "1a", 0.9213, 0.6901, 0.509], ["O", "1a", 0.9503, 0.5985, 0.8249], ["O", "1a", 0.9504, 0.4746, 0.1572], ["O", "1a", 0.9843, 0.3671, 0.4853], ["O", "1a", 0.9962, 0.263, 0.8232], ["N", "1a", 0.3509, 0.2653, 0.7179], ["N", "1a", 0.6274, 0.5181, 0.9774], ["N", "1a", 0.7751, 0.0211, 0.5471], ["N", "1a", 0.8458, 0.9315, 0.8737]], "relaxed_in": "r²SCAN", "starting_structure": "a calculated one from the Materials Project"}, "ground_state": {"method": "r²SCAN", "program": "dft", "energy_above_hull_meV_per_atom": 36, "magnetic_order": "none"}, "notes_on_the_results": {"notes": ["The electrons' response keeps r²SCAN's own gap, which is about 3.6 eV on its k-mesh, though a mesh can miss the band edges. The cell is clamped, as above its acoustic resonances, so the part that a piezoelectric strain adds is left out.", "The product n³r is largest for about the same light and field as r.", "The ratio of n³r to the clamped permittivity along the field is largest for about the same light and field as n³r. That permittivity is 33.3."]}, "run_times": {"this_property": ["r²SCAN DFPT Raman tensors and χ⁽²⁾ with their ground state (40 atoms, 2×2×2 k-mesh, 3×3×3 k-mesh for the density and further k-points of its own for the field's response): 6.4 min on 16 vCPUs (AMD EPYC).", "r²SCAN DFPT Γ-point phonons, permittivity and Born charges with their ground state (40 atoms, 3×3×3 k-mesh, further k-points of its own for the field's response): 5.8 min on 16 vCPUs (Intel Xeon 6975P-C).", "Together these used 3.2 vCPU-hours."]}}